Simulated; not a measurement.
{"formula": "TiTaSi2Sb2", "space_group": "P4mm", "property": "orbital make-up of the electronic states", "method": {"name": "r²SCAN, with Löwdin's projections of the states", "program": "our DFT code", "known_error": "In our tests on 61 crystals, our DFT code and VASP agreed within 0.05 eV on a centre and 1 point on a share nine times in ten, but another choice of orbitals often changes a share by 10 to 60% of itself, and typically moves a centre by 0.1 eV, or by 0.3 for an early metal's d and 0.7 for a metal's p."}, "notes": ["Our DFT code projects the states on free atoms' orbitals, made orthogonal by Löwdin's method, and our own script averages over energy, so counts and shares are approximate.", "A shell's centre is the mean energy of the middle 80% of its filled states, over all its element's atoms, and its marks are the means around their 10% and 90% points. Its count includes its share of the bonds, so a formally empty shell has one too.", "Energies are from the Fermi level, and states are counted down to −17 eV. A shell may have gaps between its marks, so its centre is a mean and needn't be a level. Weight in a distant band can pull a mark far out, and the centre too.", "Densities of states are of both spins, and are converged to about 5%, except beside narrow peaks and in dips. Those at the Fermi level are averaged over about 0.1 eV, so beside a steep edge they take in its tail.", "The rest of the states lies in shells that aren't named, such as most elements' outer s, or in no orbital, as between the atoms. Most metals' empty p shells aren't projected on, so their neighbours' counts and shares take in part of that weight.", "These states are calculated without spin–orbit coupling, which would split Sb 5p and Ta 5d."], "values": {"filled_shells": {"Ti 3d": {"electrons_per_atom": 3.1, "centre_eV": -1.76, "lower_mark_eV": -5.6, "upper_mark_eV": -0.4}, "Ta 5d": {"electrons_per_atom": 4.3, "centre_eV": -2.7, "lower_mark_eV": -7.3, "upper_mark_eV": -0.7}, "Si 3p": {"electrons_per_atom": 2.8, "centre_eV": -3.91, "lower_mark_eV": null, "upper_mark_eV": -1.4}, "Sb 5s": {"electrons_per_atom": 1.6, "centre_eV": -9.61, "lower_mark_eV": -12.0, "upper_mark_eV": -4.9}, "Sb 5p": {"electrons_per_atom": 3.4, "centre_eV": -3.44, "lower_mark_eV": -7.4, "upper_mark_eV": -1.2}}, "states_at_the_fermi_level_per_eV_per_atom": 0.29, "mean_states_per_eV_per_atom_in_ranges_from_the_fermi_level": {"−1.5 to 0 eV": 0.51, "−0.3 to 0 eV": 0.34, "0 to 0.3 eV": 0.26, "0 to 1.5 eV": 0.29}, "shares_at_the_fermi_level_percent": {"Ti 3d": 41, "Ta 5d": 29, "Sb 5p": 15, "Si 3p": 9, "Sb 5s": 1, "the rest": 6}, "states_at_the_fermi_level_per_eV_per_atom_of_its_element": {"Ti 3d": 0.7, "Ta 5d": 0.49, "Si 3p": 0.079, "Sb 5s": 0.008, "Sb 5p": 0.13}}, "structure": {"cell": {"a": 3.63, "c": 8.2}, "sites": [["Ti", "1a", 0, 0, 0], ["Ta", "1b", 0.5, 0.5, 0.4784], ["Si", "2c", 0.5, 0, 0.2382], ["Sb", "1a", 0, 0, 0.6297], ["Sb", "1b", 0.5, 0.5, 0.8626]], "relaxed_in": "r²SCAN", "starting_structure": "a calculated one from the Open Quantum Materials Database"}, "ground_state": {"method": "r²SCAN", "program": "our DFT code", "energy_above_hull_meV_per_atom": 46, "magnetic_order": "none"}, "notes_on_the_results": {"notes": ["Part of Si 3p lies far down, among the s bands, which pull its lower mark down to −9.0 eV, so that isn't given as a value.", "Within 1.5 eV of the Fermi level the density of states, per eV and atom and averaged over about 0.1 eV, is highest (0.85) at −1.35 eV. Within 1.5 eV of the Fermi level it is lowest (0.21) at +0.65 eV."]}, "run_times": {"this_property": ["Our DFT code, r²SCAN single point with density of states (6 atoms, 500 k-points, 2,592-point k-mesh for the density of states): 42 s on 4 vCPUs (AMD EPYC)."]}}